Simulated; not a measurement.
{"formula": "Sr2Pd6GaSi", "space_group": "C2/m", "property": "optical response and colour of a metal", "method": {"name": "r²SCAN", "program": "dft", "known_error": "In our tests on 21 metals, its reflectance near 633 nm missed the measured one by 4 percentage points in the median, but by 19 to 28 in copper, TiN and AuAl₂, and in an earlier test by 38 in VN."}, "notes": ["The spectrum is that of independent particles, without local fields or spin–orbit coupling. The free electrons' damping isn't calculated, but taken as 0.1 eV. The transitions between bands are smeared by 0.1 eV, and their lifetimes, which would smooth peaks and dips, are left out.", "A reflectance is a flat surface's at normal incidence, and the colour is that of its mirror reflection in daylight. They and ε are means over polarisations. The film is free-standing and has that mean ε, and the sunlight is AM1.5G. The sphere is far smaller than the wavelength, and a value for a range is a mean over photon energy.", "The lowest plasmon is taken as the first energy at which ε₁ rises through zero with an ε₂ under 2, or under 5 if that zero is sharp. The strongest peak of energy loss can lie far higher. Over 8 eV ε₁ often grazes zero, so the plasmon can be many eV wide, and another zero could have counted. Its energy hasn't been tested against measurement."], "values": {"unscreened_plasma_energy_of_free_electrons_eV": 3.44, "least_unscreened_plasma_energy_over_polarisations_eV": 3.19, "polarisation_of_plasmon_and_onset": "in the direction in which the crystal conducts best", "lowest_plasmon_eV": 9.77, "interband_onset_eV": null, "reflectance_percent": {"450 nm": 55, "550 nm": 49, "633 nm": 50, "650 nm": 50}, "permittivity_at_633_nm": {"ε1": 1.1, "ε2": 17}, "interband_ε2": {"0.5 eV": 50, "0.75 eV": 33, "1 eV": 21, "1.25 eV": 17, "1.5 eV": 15, "2 eV": 17, "3 eV": 10, "5 eV": 3.9}, "colour_CIELAB": {"L*": 76, "a*": 1, "b*": -4, "C*": 4}, "sunlight_absorbed_by_an_opaque_piece_percent": 45, "daylight_through_a_10_nm_film_percent": 27, "width_of_hyperbolic_range_eV": 0.0, "absorption_of_a_small_sphere_in_water_um2_per_um3": {"400 to 700 nm": 18, "700 to 1350 nm": 7.7}, "mean_interband_ε2_from_800_to_2500_nm": 25}, "structure": {"cell": {"a": 11.758, "b": 5.697, "c": 7.908, "beta": 129.51}, "sites": [["Sr", "4i", 0.2595, 0, 0.8031], ["Pd", "4i", 0.251, 0, 0.3708], ["Pd", "8j", 0.0205, 0.2445, 0.2849], ["Ga", "2a", 0, 0, 0], ["Si", "2d", 0, 0.5, 0.5]], "relaxed_in": "r²SCAN", "starting_structure": "a calculated one from the Alexandria database"}, "ground_state": {"method": "r²SCAN", "program": "dft", "energy_above_hull_meV_per_atom": 72, "magnetic_order": "none"}, "notes_on_the_results": {"notes": ["The free electrons' plasma energy is 3.44 eV (3.9 at 22° from a, 3.2 along b and 3.2 at 62° from c). The plasmon is given for light polarised in the direction in which the crystal conducts best. That polarisation's ε₁ first rises through zero at 1.58 eV, but with an ε₂ of 14 that is too damped to count as a plasmon. The lowest zero that is sharp, or has little loss, is the plasmon at 9.77 eV.", "For light polarised in the direction in which the crystal conducts best, the ε₂ of the transitions between bands is already over 1 at 0.3 eV, the lowest energy that is looked at, so no onset is given. A clear window, in which it stays under 1 just above the plasmon, is looked for only where the plasmon lies under 5 eV.", "At 633 nm, by axis, ε is −1.3 + 16i at 24° from a, 1.3 + 17i along b and 3.2 + 18i at 63° from c.", "The absorption of a small sphere of it in water has no strong, clear peak between 0.5 and 5 eV, but rises to 87 μm² per μm³ by 5 eV. The sphere's plasmon needs ε₁ near −3.5 and a small ε₂.", "From 5.29 eV to 6.59 eV, ε₁ is negative for one polarisation and positive for another, and that is the widest of several such stretches. But to count as hyperbolic it has to be larger in size than ε₂ in both, and no such range is 0.05 eV wide. Within that stretch it comes nearest at 6.04 eV, where ε is −0.40 + 3.5i at 9° from c and 0.32 + 2.8i along b."]}, "run_times": {"this_property": ["r²SCAN single point with independent-particle optics (10 atoms, 336 k-points, 173 bands, k·p interpolation between the k-points): 53 s on 16 vCPUs (AMD EPYC)."]}}